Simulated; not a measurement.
{"step": "CHOH* → COH* + H*", "face": "hexagonal MoSi₂(10-11)", "about": "Part of a network of reactions for the thermal atomic layer deposition of MoSi2 on itself. The slab was cut from the crystal at rev-vdW-DF2's lattice (a = 4.612, c = 6.600 Å), and is 6.8 Å thick, with its lowest 45% of atoms held and Si outermost. In rev-vdW-DF2 it had the lowest surface energy, by only 0.7%, of 24 endings of 6 low-index faces that aren't polar, each in its smallest cell, at chemical potentials midway between those of the film's equilibria with its two neighbouring solids. In rev-vdW-DF2's tests of this slab with Cl, CO and an adatom, a finer k-mesh than the energies' moved an energy of adsorption by up to 0.02 eV (1.5%), a wider cell (where the site was the same) by 0.02 eV (1.3%), and more held layers by 0.03 eV (2.0%), where the percentages are of those energies' mean size. The solid MoSi2 of a cycle's reactions is the usual form, against which this one's static energy is +0.028 eV an atom in rev-vdW-DF2. The film is taken to be this form of the crystal, though it may grow in another, or be amorphous.", "method": "Plane-wave PAW DFT in our DFT code. rev-vdW-DF2 made the structures and vibrations, from starts that learned potentials proposed, and r²SCAN+rVV10, optB88-vdW and RPBE are single points on those structures. optB88-vdW is close kin to rev-vdW-DF2, so their agreement shows little, and RPBE has no dispersion, so it binds large fragments too weakly. A star marks what is adsorbed. Each fragment is alone in its cell on a clean face, where a film that grows is crowded and rough. Energies are electronic, with no zero-point energy unless they say so. The slab is Mo18Si42, with its lowest 27 atoms held, in a cell of 1.07 nm² by 22.5 Å, with a dipole correction. Its k-mesh is 2×2 shifted for structures and 3×3 for energies, which are extrapolated from a Gaussian smearing of 0.2 eV. Each energy had a search for lower electronic states. rev-vdW-DF2's also tested for a magnet, and the other methods have spin only where it found one. Wavenumbers are with the slab held still, so by the reduced mass the stretch of a bond to one of its atoms is too low, by up to about half where that atom is much the lighter. Reactants and products are each at their lowest found, and apart, from runs that aren't among those timed here. Atoms count as bonded within 1.22 times the sum of their covalent radii plus 0.1 Å, and hollows of different stacking aren't told apart.", "search": "The learned potential PET-MAD began 18 scans and 40 guesses with the bonds half made, and refined the lowest, which it also tried at 24 other places. Another learned potential climbed from 32 copies of the lowest tops. DFT tried 3 of the lowest paths, and a lower one may exist. Moves between sites and conformers are taken to be faster than the step. One calculator jumped between all these structures, which is the likely cause of any warning on its trajectory's energy.", "known_errors": ["Against 15 barriers of small molecules on Ru, Rh, Ir and NiAl, derived from measurements (three are those of functionals that match molecular beams, one of them RPBE), the mean absolute error was 0.41 eV (46% of the mean size) in rev-vdW-DF2, 0.50 (55%) in r²SCAN+rVV10, 0.35 (39%) in optB88-vdW and 0.16 (18%) in RPBE. On average rev-vdW-DF2 put the 7 from the gas 0.56 eV (77%) too low, the 5 splittings on the surface 0.29 eV (31%) too low and the 3 recombinations 0.28 eV (22%) too high. In rev-vdW-DF2, 29 differences between them of over 0.2 eV (0.87 on average) were 58% off, and 86% had the right sign. So rev-vdW-DF2 missed our pass mark (0.2 eV and 25%, with differences under 50% off and 85% right in sign). RPBE met it. Trends between faces are barely tested. No measured case had a halogen, a precursor or a large ligand, or was on Mo or a silicide.", "A random 162 steps were searched again on PET-MAD alone, about three times as hard and from another seed. In rev-vdW-DF2 its top was over 0.1 eV lower (about 14% of a typical barrier) in 24, and that much higher in 11. Only 10 of the lower ones were converged saddles that lead to the products, and those were at most 0.5 eV lower.", "As a test of the program alone, VASP made r²SCAN+rVV10 single points on the same structures for 1099 steps of smaller fragments without spin. Its barriers differed from our DFT code's by a mean 0.004 eV (0.6% of their mean size), and by at most 0.03."], "outcome": "The top is a saddle that was converged on DFT's forces, with a negative curvature along its mode. DFT relaxations from its two sides gave the structures before and after it. Those could stop at 0.05 eV/Å, so either may be a shelf and no true minimum.", "top_above_the_reactants_eV": {"rev-vdW-DF2": 0.76, "r²SCAN+rVV10": 0.83, "optB88-vdW": 0.79, "RPBE": 0.97, "range": "0.21 eV, 25% of their mean size (0.07 eV without RPBE)"}, "reaction_energy_eV": {"rev-vdW-DF2": 0.12, "r²SCAN+rVV10": 0.13, "optB88-vdW": 0.09, "RPBE": 0.31, "range": "0.22 eV, 135% of their mean size (0.04 eV without RPBE)", "signs": "agree"}, "rates": {"about": "By transition-state theory, at kT/h over the highest in free energy of the top and the two sides, with no tunnelling, diffusion or count of equivalent paths. Where two fragments meet, a constant is per site, and is to be multiplied by both coverages. The adsorbate's atoms vibrate harmonically on a rigid slab, with imaginary modes and those under 50 cm⁻¹ raised to that, which understates the entropy of what is loosely bound.", "°C": [200, 300, 400], "forward": {"rev-vdW-DF2_zero_point_change_to_the_top_eV": -0.16, "rev-vdW-DF2_prefactor_over_the_top_at_300_°C_per_s": "8.1e+12", "log10_rate_constant_per_s": {"rev-vdW-DF2": [6.4, 7.6, 8.4], "r²SCAN+rVV10": [5.6, 7.0, 7.9], "optB88-vdW": [6.0, 7.3, 8.2], "RPBE": [4.2, 5.8, 6.9], "range": [2.2, 1.8, 1.5], "range_without_RPBE": [0.8, 0.6, 0.5]}}, "backward": {"rev-vdW-DF2_zero_point_change_to_the_top_eV": -0.05, "rev-vdW-DF2_prefactor_over_the_top_at_300_°C_per_s": "8.3e+12", "log10_rate_constant_per_s": {"rev-vdW-DF2": [6.5, 7.7, 8.5], "r²SCAN+rVV10": [5.9, 7.1, 8.1], "optB88-vdW": [5.9, 7.2, 8.1], "RPBE": [6.4, 7.6, 8.4], "range": [0.6, 0.6, 0.4], "range_without_RPBE": [0.6, 0.6, 0.4]}}}, "in_rev-vdW-DF2": {"apart": {"CHOH*": "C to 2 Si", "COH*": "C to 1 Mo and 1 Si", "H*": "H to 1 Mo and 1 Si"}, "along_the_path": {"before": {"eV_against_the_top_on_the_structures_mesh": -0.46, "parting_C1–H2_Å": 1.1, "bonded": "C to 1 Mo and 1 Si"}, "top": {"eV_against_the_top_on_the_structures_mesh": 0.0, "parting_C1–H2_Å": 1.71, "bonded": "C to 1 Mo and 1 Si; H to 1 Mo"}, "after": {"eV_against_the_top_on_the_structures_mesh": -0.02, "parting_C1–H2_Å": 2.02, "bonded": "C to 1 Mo and 1 Si; H to 1 Mo and 1 Si"}}, "at_the_top": {"bonds_to_the_slab_Å": {"C1–Si(s)": [1.91], "C1–Mo(s)": [2.09], "H2–Mo(s)": [1.79]}, "own_bonds_Å": {"C1–O3": 1.32, "O3–H4": 0.99}, "bader_charge_e": -0.93, "bader_charges_e": {"C1": -0.22, "H2": -0.19, "O3": -1.08, "H4": 0.56}, "work_function_eV": {"clean": 5.07, "with_it": 4.75}, "d_band_centre_of_the_bonded_atoms_when_clean_eV": -0.1, "largest_move_of_a_slab_atom_Å": 0.55, "wavenumbers_cm-1": "522i 95 217 352 434 449 596 627 1201 1283 1608 3411", "structure_Å": "C1 0.00 0.00 0.58; H2 -0.03 1.69 0.29; O3 0.50 -0.23 1.78; H4 1.44 0.08 1.80; Mo(s) 0.81 0.95 -1.10; Si(s) -1.77 -0.55 0.14"}}, "run_times": ["a search for a fragment's poses with the learned potential PET-MAD (64 atoms): 220 s on 16 vCPUs (Intel Xeon).", "a search for a step's saddles with the learned potential PET-MAD (64 atoms): 716 s on 16 vCPUs (AMD EPYC).", "rev-vdW-DF2 search for a saddle and its ends in our DFT code, with the learned potential PET-MAD choosing the steps (64 atoms): 438 s on 16 vCPUs (AMD EPYC).", "rev-vdW-DF2 relaxation of a slab in our DFT code (60 atoms): 35 s on 16 vCPUs (Intel Xeon).", "rev-vdW-DF2 single point on a slab in our DFT code, with a search for lower electronic states, 3 runs (60 to 64 atoms): 17 to 202 s each on 16 vCPUs (AMD EPYC).", "r²SCAN+rVV10 single point on a slab in our DFT code, with a search for lower electronic states, 2 runs (60 to 64 atoms): 61 to 414 s each on 16 vCPUs (AMD EPYC, Intel Xeon).", "optB88-vdW single point on a slab in our DFT code, with a search for lower electronic states, 2 runs (60 to 64 atoms): 25 to 101 s each on 16 vCPUs (AMD EPYC, Intel Xeon).", "RPBE single point on a slab in our DFT code, with a search for lower electronic states, 2 runs (60 to 64 atoms): 13 to 34 s each on 16 vCPUs (AMD EPYC, Intel Xeon).", "searches for saddles and their ends with a learned potential, and not DFT (64 atoms): 18 s on one shared H100.", "rev-vdW-DF2 force constants of an adsorbate by finite differences in our DFT code (64 atoms): 141 s on 16 vCPUs (AMD EPYC)."]}